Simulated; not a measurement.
{"formula": "CaSn2S5", "space_group": "P-1", "property": "Bader charges", "method": {"name": "r²SCAN+rVV10, with Bader's analysis of the density", "program": "our DFT code", "known_error": "In our tests on over 100 crystals, our DFT code's and VASP's mean charges of an element differed by 0.01 e in the median, and by about 0.3 e at most, in perchlorates, where our DFT code's match a calculation with all the electrons."}, "notes": ["Sites are numbered by element in the order of the structure's list, and are given only where an element's atoms differ by 0.05 e or more.", "A Bader charge is not an oxidation state: in a salt it's usually smaller, and in an alloy it also counts how the atoms share the space.", "Our own script averages the atoms' charges, and gives any maximum of the density on a bond between two like atoms of a non-metal or metalloid to those atoms.", "The values leave out spin–orbit coupling.", "The remaining notes are on the crystal's structure and ground state.", "The gap in r²SCAN+rVV10 is typically 20 to 30% too narrow, by our tests."], "caution": "The crystal's structure or ground state is in some doubt; see the notes after the results.", "values": {"mean_charges_e": {"Ca": 1.58, "Sn": 1.65, "S": -0.97}, "charges_of_unlike_sites_e": {"Sn1": 1.71, "Sn2": 1.71, "Sn3": 1.59, "S1": -0.99, "S2": -0.94, "S3": -0.95, "S4": -0.94, "S5": -1.05}, "mean_basin_volumes_Å3": {"Ca": 14.3, "Sn": 16.7, "S": 29.1}}, "structure": {"cell": {"a": 6.866, "b": 7.134, "c": 8.988, "alpha": 105.22, "beta": 102.71, "gamma": 106.2}, "sites": [["Ca", "2i", 0.3692, 0.678, 0.2012], ["Sn", "1a", 0, 0, 0], ["Sn", "1b", 0, 0, 0.5], ["Sn", "2i", 0.3051, 0.671, 0.7401], ["S", "2i", 0.0413, 0.6484, 0.8753], ["S", "2i", 0.0953, 0.9034, 0.2428], ["S", "2i", 0.2908, 0.3526, 0.5561], ["S", "2i", 0.331, 0.9045, 0.5926], ["S", "2i", 0.3858, 0.2478, 0.0298]], "relaxed_in": "r²SCAN+rVV10", "starting_structure": "a calculated one from the Alexandria database"}, "ground_state": {"method": "r²SCAN+rVV10", "program": "our DFT code", "energy_above_hull_meV_per_atom": 95, "magnetic_order": "none"}, "notes_on_the_results": {"notes": ["The remaining notes are on the crystal's structure and ground state.", "Another structure of this formula, one from the Materials Project in space group Pbam, lies 18 meV per atom below the crystal."]}, "run_times": {"this_property": ["Our DFT code, r²SCAN+rVV10 single point with Bader charges (16 atoms, 120 k-points): 17 s on 16 vCPUs (AMD EPYC)."]}}